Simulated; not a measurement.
{"formula": "Ba2SrWO6", "space_group": "R-3", "property": "point defect", "of": {"defect": "O vacancy"}, "method": {"name": "HSE06 supercell at one k-point, with the atoms held where r²SCAN left them after a search in PBEsol, and corrected for its size", "program": "VASP 6.6.1, with our DFT code for the band gap and the permittivities, and pydefect 0.10.1 for the correction", "known_error": "Seven anion vacancies' levels were 0.5 eV from measured ones on average."}, "notes": ["Charges from +2 to 0 were calculated, in a supercell of 60 atoms whose images lie 10.4 Å apart. There, at one mean-value k-point, away from Γ, VASP relaxed six defect structures with PBEsol, and then, with r²SCAN, the best at each charge that the defect held. A relaxation stops, often at its first step in the second functional, once it is predicted to gain under 4 meV more in the first or 8 meV in the second, and that gain is counted. One that runs out of steps may have up to 50 meV left. The size correction (after Kumagai and Oba) uses a static permittivity of 21 to 43 by axis.", "Only the nearest neighbours are listed, so longer bonds may be left out.", "In such a compound of W, HSE06's gap may be too wide as well as too narrow, and the levels' depths err with it.", "The remaining notes are on the crystal's structure and ground state.", "In a wide-gap oxide of Ti, V, Nb, Ta, Mo or W, the gap in r²SCAN is typically 0 to 15% below the measured edge of absorption, by our tests."], "caution": "Some of these results are doubtful; see the notes after them.", "structure": {"cell": {"a": 6.125, "c": 14.634}, "sites": [["Ba", "6c", 0, 0, 0.2525], ["Sr", "3a", 0, 0, 0], ["W", "3b", 0, 0, 0.5], ["O", "18f", 0.0444, 0.4612, 0.2426]], "relaxed_in": "r²SCAN", "starting_structure": "a calculated one from the Materials Project"}, "values": {"host_band_gap_eV": 4.44, "stable_charges": null, "transition_levels": [{"charges": "+2/+1", "above_valence_band_eV": null, "below_conduction_band_eV": null}, {"charges": "+1/0", "above_valence_band_eV": null, "below_conduction_band_eV": null}]}, "ground_state": {"method": "r²SCAN", "program": "our DFT code", "energy_above_hull_meV_per_atom": 0, "magnetic_order": "none"}, "notes_on_the_results": {"notes": ["VASP then ran HSE06 on four of the defect's structures and on the perfect cell, with the atoms held. Those are the states that were stable in r²SCAN or might become so, and the hybrid hasn't tested any other charge. The valence-band top is the perfect cell's highest level, moved by r²SCAN's step from its k-point to the true top, and the gap of 4.4 eV is HSE06's by our DFT code. These values leave out spin–orbit coupling, which narrows the ground state's gap by 0.02 eV.", "As the Fermi level rises through the gap, the defect's charge seems to go from +2 to +1, then 0. (+2/+1) isn't settled: at a charge of +1, the study in r²SCAN, with self-interaction taken out, traps its electron, and the hybrid binds it less than that study does, and by under 0.6 eV if at all, on a structure from that study. Whatever that state's energy, the charges +2 and 0 cross 4.01 eV above the valence-band top and 0.42 eV below the conduction-band bottom. (+1/0) isn't settled: at a charge of +1, the study in r²SCAN, with self-interaction taken out, traps its electron, and the hybrid binds it less than that study does, and by under 0.6 eV if at all, on a structure from that study. The charge of 0 may not be stable at all, since the state at a charge of +1 may lie lower. No negative state was found to be stable in the gap.", "Counting from the valence-band top, the study from r²SCAN's energies, in the same gap, has (+2/+1) at 3.52 eV; (+1/0) not settled. That study's energy at a charge of +1 isn't plain r²SCAN's, whose self-interaction tends to spread a carrier. The trapped electron's energy is taken from its orbital, as calculated in the same structure without that carrier.", "At a charge of +2, one O atom nearby moves 1.0 Å, to lie between two empty sites, and then has 1 W at 1.86 Å, 1 Sr at 2.56 Å and 1 Ba at 2.75 Å, while one other O atom moves 0.6 Å towards the site. At a charge of 0, its nearest W (at first 1.93 Å away) moves about 0.05 Å outwards.", "With self-interaction taken out, the study in r²SCAN traps an electron 0.92 eV from the conduction-band bottom, at a charge of +1. Methods can differ by half an eV or more on such a carrier, even on one structure.", "No run was made at a negative charge, since the search stops where PBEsol shows no level of the defect's own for more electrons, so such a state isn't ruled out.", "These further numbers aren't settled. A state at a charge of +1 isn't counted, since a carrier is bound less than in r²SCAN with its self-interaction taken out. If it is counted, then by HSE06's own states, at +2, +1 and 0, (+2/+1) lies 0.51 eV below the conduction-band bottom, and (+1/0) lies 0.34 eV below the conduction-band bottom.", "Another form of this crystal is 1 meV per atom lower, so this one may be unstable to a distortion that this supercell can't hold."]}, "run_times": {"this_property": ["Our DFT code, r²SCAN single point (10 atoms, 4×4×4 k-mesh): 7 s on 4 vCPUs (AMD EPYC).", "Our DFT code, HSE06 single point with band energies (10 atoms, 3×3×3 k-mesh, bands at 2 k-points): 21 s on 16 vCPUs (AMD EPYC).", "Our DFT code, r²SCAN single point with band energies (10 atoms, 5×5×5 k-mesh, bands at 4 k-points): 6 s on 4 vCPUs (AMD EPYC).", "Our DFT code, r²SCAN DFPT Γ-point phonons, permittivity and Born charges with their ground state (10 atoms, 4×4×4 k-mesh, further k-points of its own for the field's response): 17 s on 16 vCPUs (AMD EPYC).", "pydefect, finite-size charge corrections, 12 runs: 2 to 4 s each on 4 vCPUs (AMD EPYC), summing to 31 s.", "Its runs, timed or not, include those on the perfect crystal, and the semilocal search for the defect's structures."]}}